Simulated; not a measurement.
{"formula": "YScRuSi2", "space_group": "I-4m2", "property": "optical response and colour of a metal", "method": {"name": "r²SCAN", "program": "dft", "known_error": "In our tests on 21 metals, its reflectance near 633 nm missed the measured one by 4 percentage points in the median, but by 19 to 28 in copper, TiN and AuAl₂, and in an earlier test by 38 in VN."}, "notes": ["The spectrum is that of independent particles, without local fields or spin–orbit coupling. The free electrons' damping isn't calculated, but taken as 0.1 eV. The transitions between bands are smeared by 0.1 eV, and their lifetimes, which would smooth peaks and dips, are left out.", "A reflectance is a flat surface's at normal incidence, and the colour is that of its mirror reflection in daylight. They and ε are means over polarisations. The film is free-standing and has that mean ε, and the sunlight is AM1.5G. The sphere is far smaller than the wavelength, and a value for a range is a mean over photon energy.", "The lowest plasmon is taken as the first energy at which ε₁ rises through zero with an ε₂ under 2, or under 5 if that zero is sharp. The strongest peak of energy loss can lie far higher. Over 8 eV ε₁ often grazes zero, so the plasmon can be many eV wide, and another zero could have counted. Its energy hasn't been tested against measurement."], "values": {"unscreened_plasma_energy_of_free_electrons_eV": 3.73, "least_unscreened_plasma_energy_over_polarisations_eV": 3.21, "polarisation_of_plasmon_and_onset": "across c", "lowest_plasmon_eV": 16.67, "interband_onset_eV": null, "reflectance_percent": {"450 nm": 49, "550 nm": 51, "633 nm": 54, "650 nm": 54}, "permittivity_at_633_nm": {"ε1": 3.7, "ε2": 24}, "interband_ε2": {"0.5 eV": 24, "0.75 eV": 19, "1 eV": 14, "1.25 eV": 20, "1.5 eV": 21, "2 eV": 22, "3 eV": 16, "5 eV": 8.1}, "colour_CIELAB": {"L*": 77, "a*": 1, "b*": 3, "C*": 3}, "sunlight_absorbed_by_an_opaque_piece_percent": 49, "daylight_through_a_10_nm_film_percent": 23, "width_of_hyperbolic_range_eV": 0.0, "absorption_of_a_small_sphere_in_water_um2_per_um3": {"400 to 700 nm": 13, "700 to 1350 nm": 4.6}, "mean_interband_ε2_from_800_to_2500_nm": 19}, "structure": {"cell": {"a": 4, "c": 11.304}, "sites": [["Y", "2a", 0, 0, 0], ["Sc", "2c", 0, 0.5, 0.25], ["Ru", "2d", 0, 0.5, 0.75], ["Si", "4e", 0, 0, 0.396]], "relaxed_in": "r²SCAN", "starting_structure": "a calculated one from the Alexandria database"}, "ground_state": {"method": "r²SCAN", "program": "dft", "energy_above_hull_meV_per_atom": 102, "magnetic_order": "none"}, "notes_on_the_results": {"notes": ["The free electrons' plasma energy is 3.73 eV (4.0 across c and 3.2 along c). The plasmon is given for light polarised across c, where the crystal conducts best. That polarisation's ε₁ first rises through zero at 0.92 eV, but with an ε₂ of 15 that is too damped to count as a plasmon. The lowest zero that is sharp, or has little loss, is the plasmon at 16.67 eV.", "Up to 8 eV, the mean ε₂ of the transitions between bands has local peaks of 25 at 0.4 eV, 26 at 1.8 eV and 8.3 at 7.3 eV. For light polarised across c, the ε₂ of the transitions between bands is already over 1 at 0.3 eV, the lowest energy that is looked at, so no onset is given. A clear window, in which it stays under 1 just above the plasmon, is looked for only where the plasmon lies under 5 eV.", "At 633 nm, depending on the polarisation, it reflects 55% across c and 52% along c, a contrast of 4 points by the unrounded values.", "The absorption of a small sphere of it in water has no strong, clear peak between 0.5 and 5 eV, but rises to 63 μm² per μm³ by 5 eV. The sphere's plasmon needs ε₁ near −3.5 and a small ε₂.", "From 6.72 eV to 7.30 eV, ε₁ is negative for one polarisation and positive for another, and that is the widest of several such stretches. But to count as hyperbolic it has to be larger in size than ε₂ in both, and no such range is 0.05 eV wide. Within that stretch it comes nearest at 6.86 eV, where ε is −1.2 + 5.9i across c and 0.97 + 4.7i along c."]}, "run_times": {"this_property": ["r²SCAN single point with independent-particle optics (5 atoms, 800 k-points, 400-point k-mesh for the optics, 67 bands, k·p interpolation between the k-points): 61 s on 4 vCPUs (Intel Xeon)."]}}